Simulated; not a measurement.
{"formula": "LaPd4In6", "space_group": "I-42m", "property": "Bader charges", "method": {"name": "r²SCAN, with Bader's analysis of the density", "program": "our DFT code", "known_error": "In our tests on over 100 crystals, our DFT code's and VASP's mean charges of an element differed by 0.01 e in the median, and by about 0.3 e at most, in perchlorates, where our DFT code's match a calculation with all the electrons."}, "notes": ["Sites are numbered by element in the order of the structure's list, and are given only where an element's atoms differ by 0.05 e or more.", "A Bader charge is not an oxidation state: in a salt it's usually smaller, and in an alloy it also counts how the atoms share the space.", "Our own script averages the atoms' charges, and gives any maximum of the density on a bond between two like atoms of a non-metal or metalloid to those atoms.", "Electrons between the atoms, as in an electride, count as an atom's unless the density has a maximum there."], "caution": "The crystal's structure or ground state is in some doubt; see the notes after the results.", "structure": {"cell": {"a": 7.034, "c": 9.923}, "sites": [["La", "2a", 0, 0, 0], ["Pd", "8i", 0.1766, 0.1766, 0.424], ["In", "4c", 0, 0.5, 0], ["In", "8i", 0.174, 0.174, 0.7033]], "relaxed_in": "r²SCAN", "starting_structure": "a calculated one from the Alexandria database"}, "values": {"mean_charges_e": {"La": 1.5, "Pd": -0.86, "In": 0.32}, "charges_of_unlike_sites_e": {"In1": 0.38, "In2": 0.29}, "mean_basin_volumes_Å3": {"La": 23.9, "Pd": 21.1, "In": 22.8}}, "ground_state": {"method": "r²SCAN", "program": "our DFT code", "energy_above_hull_meV_per_atom": 25, "magnetic_order": "none"}, "notes_on_the_results": {"notes": ["The remaining notes are on the crystal's structure and ground state.", "Another structure of this formula, one from Alexandria in space group P-6m2, lies 7 meV per atom below the crystal."]}, "run_times": {"this_property": ["Our DFT code, r²SCAN single point with Bader charges (11 atoms, 7×7×7 k-mesh): 32 s on 4 vCPUs (AMD EPYC)."]}}